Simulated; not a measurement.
{"series": "La in the voids of amorphous mononitrides", "what_changes": "the metal", "about": "These values are gathered from the members' own records, and the series may have further members that aren't given here. A pair of members is compared in the methods that have both. The methods disagree on it if two put it in opposite orders, each by more than any stated margin, and it's otherwise too close to tell if one is within that margin. Signs are counted likewise. A percentage is null where the mean size is within the margin. Agreement between methods doesn't show that they're right.", "quantities": [{"quantity": "the mean solution energy of an extra atom that was put into a void, against its element, in eV", "methods_and_checks": ["Plane-wave PAW DFT, on paths that a learned potential proposed, in cells of 100 to 120 atoms that learned potentials quenched. The other methods are single points on them, and PBEsol's and RPBE's are scaled to their own volumes. This missed its check. It rests on three loose measurements of Cu's activation energy, with a mark of 25% on average. The last probably includes the energy of solution, and our mean top over the element is 58% under it. We found no value that we could use for amorphous Ta–N, Ta–Si–N, Ti–Si–N, W–N or a carbide. In 32 scored cases in metallic glasses the same barrier was on average 53% off, and too low in all. So these single hops' barriers and rates shouldn't be taken for those of long-range diffusion. No solution energy was checked. Sites differ, so in nitrides and carbides a case's mean solution energy has a standard error of about 0.24 eV (34% of its typical size), and its mean barrier one of 0.23 eV (18%). In other hosts those are 0.16 eV (26%) and 0.18 eV (16%)."], "members": [{"member": "amorphous TiN", "note": "3 of 4 places gave a value. In 1 of 4 places it took a host atom's site. Its record has doubts on 1 of 4 places.", "r²SCAN": 0.73, "PBEsol": 0.13, "RPBE": 0.81}, {"member": "amorphous VN"}, {"member": "amorphous NbN", "note": "In 3 of 6 places it took a host atom's site. Its record has doubts on 1 of 6 places.", "PBEsol": -0.62, "RPBE": -0.11}, {"member": "amorphous MoN"}, {"member": "amorphous TaN", "note": "Its record has doubts on 2 of 6 places.", "r²SCAN": -0.17, "PBEsol": -0.66, "RPBE": -0.02}, {"member": "amorphous WN", "note": "Its record has doubts on 2 of 6 places.", "r²SCAN": -1.46, "PBEsol": -1.8, "RPBE": -1.21}]}, {"quantity": "the mean barrier of the lowest single hop that was found from where it came to rest, in eV", "methods_and_checks": ["Plane-wave PAW DFT, on paths that a learned potential proposed, in cells of 100 to 120 atoms that learned potentials quenched. The other methods are single points on them, and PBEsol's and RPBE's are scaled to their own volumes. This missed its check. It rests on three loose measurements of Cu's activation energy, with a mark of 25% on average. The last probably includes the energy of solution, and our mean top over the element is 58% under it. We found no value that we could use for amorphous Ta–N, Ta–Si–N, Ti–Si–N, W–N or a carbide. In 32 scored cases in metallic glasses the same barrier was on average 53% off, and too low in all. So these single hops' barriers and rates shouldn't be taken for those of long-range diffusion. No solution energy was checked. Sites differ, so in nitrides and carbides a case's mean solution energy has a standard error of about 0.24 eV (34% of its typical size), and its mean barrier one of 0.23 eV (18%). In other hosts those are 0.16 eV (26%) and 0.18 eV (16%)."], "members": [{"member": "amorphous TiN", "note": "3 of 4 places gave a value. In 1 of 4 places it took a host atom's site. Its record has doubts on 1 of 4 places.", "r²SCAN": 2.2, "PBEsol": 2.25, "RPBE": 1.97}, {"member": "amorphous VN"}, {"member": "amorphous NbN", "note": "4 of 6 places gave a value. In 3 of 6 places it took a host atom's site. Its record has doubts on 1 of 6 places.", "r²SCAN": 1.78, "PBEsol": 1.84, "RPBE": 1.75}, {"member": "amorphous MoN", "note": "In 1 of 6 places it took a host atom's site. Its record has doubts on 2 of 6 places.", "r²SCAN": 2.63, "PBEsol": 2.6, "RPBE": 2.44}, {"member": "amorphous TaN", "note": "Its record has doubts on 2 of 6 places.", "r²SCAN": 1.98, "PBEsol": 2.06, "RPBE": 1.81}, {"member": "amorphous WN", "note": "Its record has doubts on 2 of 6 places.", "r²SCAN": 3.04, "PBEsol": 2.94, "RPBE": 2.67}]}, {"quantity": "the mean energy at that hop's top, against the guest's element, in eV", "methods_and_checks": ["Plane-wave PAW DFT, on paths that a learned potential proposed, in cells of 100 to 120 atoms that learned potentials quenched. The other methods are single points on them, and PBEsol's and RPBE's are scaled to their own volumes. This missed its check. It rests on three loose measurements of Cu's activation energy, with a mark of 25% on average. The last probably includes the energy of solution, and our mean top over the element is 58% under it. We found no value that we could use for amorphous Ta–N, Ta–Si–N, Ti–Si–N, W–N or a carbide. In 32 scored cases in metallic glasses the same barrier was on average 53% off, and too low in all. So these single hops' barriers and rates shouldn't be taken for those of long-range diffusion. No solution energy was checked. Sites differ, so in nitrides and carbides a case's mean solution energy has a standard error of about 0.24 eV (34% of its typical size), and its mean barrier one of 0.23 eV (18%). In other hosts those are 0.16 eV (26%) and 0.18 eV (16%)."]}]}